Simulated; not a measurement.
{"formula": "Cs2TlIrBr6", "space_group": "Fm-3m", "property": "band gap", "method": {"name": "HSE06, without phonons or spin–orbit coupling, but for the values that name the coupling", "program": "dft", "known_error": "In our tests on nine compounds of Pd, Pt or Ir without moments, none an oxide, fluoride or chloride, HSE06 missed the measured gap by 0.3 eV on average, either way."}, "notes": ["If this gap lies between the filled and the empty d levels of Ir, excitations within that shell can absorb light far below it.", "HSE06's band edges were sought on its k-mesh, at points where the ground state's bands lie at or near their edges, and where its own levels pointed to a narrower gap. So a place that symmetry doesn't fix is usually taken from those bands, and is only rough.", "The change that spin–orbit coupling makes to the gap is from HSE06 made self-consistent with it.", "In our tests on five halides of Tl or Pb, HSE06's gap with the coupling was 0.4 to 1.0 eV narrower than the measured one.", "Coordinates of k are in the reciprocal axes of the conventional cell."], "values": {"band_gap_eV": 2.74, "gap_type": "indirect", "valence_top_at": "X", "conduction_bottom_at": "near k = (0.5, 0.5, 0.06)", "least_direct_gap_eV": 2.84, "least_direct_gap_at": "L", "band_gap_with_spin_orbit_eV": 2.34, "least_direct_gap_with_spin_orbit_eV": 2.48}, "structure": {"cell": {"a": 11.093}, "sites": [["Cs", "8c", 0.25, 0.25, 0.25], ["Tl", "4a", 0, 0, 0], ["Ir", "4b", 0.5, 0.5, 0.5], ["Br", "24e", 0.2749, 0, 0]], "relaxed_in": "r²SCAN+rVV10", "starting_structure": "a calculated one from the Open Quantum Materials Database"}, "ground_state": {"method": "r²SCAN+rVV10", "program": "dft", "energy_above_hull_meV_per_atom": 14, "band_gap_eV": 1.76, "band_gap_with_spin_orbit_eV": 1.38, "magnetic_order": "none"}, "run_times": {"this_property": ["HSE06 single point with band energies, 2 runs (10 atoms): 16 s (16 k-points, bands at 2 k-points) and 18 s (3×3×3 k-mesh, bands at 5 k-points) on 16 vCPUs (Intel Xeon).", "HSE06+SOC single point with band energies (10 atoms, 16 k-points, bands at 2 k-points): 2.1 min on 16 vCPUs (Intel Xeon).", "Together these used 43 vCPU-minutes."]}}